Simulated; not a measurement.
{"material": "amorphous SiO₂/largely crystalline HfO₂ with an oxide layer of 75% Po and 25% La", "family": "dipole layers between amorphous silica and largely crystalline hafnia", "design": {"dopant": "La", "codopant": "Po", "share": 75}, "added_cations_1e14_per_cm2": {"La": 1.81, "Po": 5.44}, "method": "Learned potentials made this structure. NEP89 quenched the two films, and PET-MAD relaxed them, and then, with every mass set to 25 u, melted the middle of the stack at 5000 K, held it at 3200 K for 4.5 ps, cooled it to 1400 K in 9 ps and then to 100 K, and relaxed it. r²SCAN at 500 eV (PAW, Γ point, dipole correction) then relaxed it for up to 12 steps, towards 0.12 eV/Å. Atoms tagged 0 stayed where the potentials put them, and those tagged 2 moved as one body. The undoped stacks' and crystalline oxides' values were calculated beforehand in the DFT code, with the same PAW files. A threshold shift is the vacuum step of a blank, which is the same stack with a layer of HfO₂, less this stack's.", "check_against_measurements": "This method missed its check: for six elements, differences between mean shifts were 0.32 V off, where 0.25 was allowed and predicting no change gives 0.44. That supports a large change's direction, and not its size. The other quantities are unchecked. No measured shift was compared for Po.", "limits": "There is no silicon channel, gate metal or fixed charge, and the layer was put at the interface by hand. The potentials have no explicit long-range electrostatics. PET-MAD's energies favour large dipoles more than r²SCAN's do, so it probably exaggerates differences between layers. The slab's free faces can set its gap. The melt's height is fixed by an assumed volume for each oxide, which the added thickness mostly repeats.", "note": "This is one small glass. Its step scatters from glass to glass by 0.6 to 1.2 V, depending on the layer, so only the mean of many is a prediction. A state's shares are as the DFT code divides it among the atoms, and another division would give other shares.", "zero_of_the_shifts": "The blank only adds HfO₂ to HfO₂, which should shift nothing, yet its vacuum step lies 0.26 ± 0.05 V from that of the stack with no layer, for an unknown cause. So the zero of these shifts is unsure by about that much, and those from the blank were mostly more negative than the measured ones.", "threshold_shift_of_all_cells_V": {"mean": -0.697, "standard_error": 0.066, "cells": 127, "mean_from_the_stack_with_no_layer": -0.438}, "r2SCAN": {"vacuum_step_hafnia_less_silica_eV": 0.234, "slab_gap_eV": 2.497, "highest_filled_state_shares": {"Si": 0.0, "O": 0.95, "Hf": 0.05, "Po": 0.0, "La": 0.0}, "lowest_empty_state_shares": {"Si": 0.01, "O": 0.5, "Hf": 0.02, "Po": 0.46, "La": 0.01}, "threshold_shift_V": -2.255, "largest_force_left_eV_per_angstrom": 0.108, "dopants": {"La": {"effective_coordination_number": 5.72, "oxygen_bond_angstrom": 2.454, "share_of_its_oxygens_on_Si": 0.08, "share_of_its_oxygens_on_Hf": 0.83}, "Po": {"effective_coordination_number": 3.7, "oxygen_bond_angstrom": 2.101, "share_of_its_oxygens_on_Si": 0.33, "share_of_its_oxygens_on_Hf": 0.52}}, "Si_O_Si_bridges": 41, "oxygens_on_one_Si": 14, "O_O_bonds": 0}, "structure_from_the_learned_potentials": {"cell_angstrom": [10.5, 10.5, 30.0], "elements": "Si O O Si O O Si O O O O O O O O O O O Si Si O Si O O O O Si Si O O Si O O Si Si O Si O Si Si O O O O Si Si O O O O O O O Si Si O O O Si Si Si O O Si O O O Si O O O Si O Hf Hf O Hf O O O Hf O O Hf O O O O O O Hf Hf Hf O O O O Hf O Hf Hf O O Hf Hf O O Hf O Hf Hf O Hf O Hf O Hf O O O O O Hf O O Hf O O O Hf O O O O O O O O O O O Hf O Hf Po O O O La O O O O O O Po La O Po Po Po O O Po O O O", "tags": "11011001011100100110111101100100010001010000011110010010001101101000101011122212211221222112121122221112122112222112111122112212112121122122111211111111111111111111111", "positions_angstrom": [[9.557, 6.345, 12.822], [3.407, 6.616, 10.047], [6.627, 9.704, 5.611], [9.203, 0.425, 19.683], [2.599, 7.655, 15.713], [6.718, 4.893, 7.805], [4.509, 2.993, 8.518], [5.895, 2.898, 9.372], [7.6, 8.615, 7.903], [5.605, 7.767, 16.843], [9.959, 4.797, 12.873], [9.196, 9.073, 10.059], [5.556, 5.339, 5.468], [1.045, 4.351, 6.129], [4.069, 9.966, 10.155], [8.348, 3.036, 8.468], [1.243, 9.675, 5.742], [7.293, 4.846, 10.365], [1.308, 8.222, 12.039], [0.204, 8.68, 6.519], [5.417, 5.294, 14.79], [1.836, 4.034, 16.222], [1.072, 8.977, 13.458], [1.231, 9.107, 10.684], [4.457, 6.346, 7.588], [2.677, 4.515, 17.512], [3.742, 6.425, 11.615], [7.862, 9.688, 6.688], [9.864, 2.401, 6.432], [2.221, 1.859, 10.695], [4.021, 10.445, 8.628], [7.293, 3.114, 6.02], [2.915, 6.08, 5.495], [0.886, 2.184, 9.866], [3.371, 5.82, 8.65], [4.822, 3.277, 6.939], [7.117, 3.914, 9.049], [6.955, 10.179, 10.202], [1.555, 5.878, 6.384], [6.908, 6.272, 11.09], [3.652, 4.265, 9.068], [3.831, 10.454, 5.508], [1.917, 5.953, 7.966], [3.85, 1.557, 8.717], [6.113, 4.17, 6.466], [10.435, 3.291, 12.517], [7.994, 6.421, 12.281], [5.384, 6.282, 11.74], [2.864, 9.317, 18.768], [1.891, 1.73, 6.36], [5.171, 9.845, 7.646], [0.162, 0.739, 9.486], [8.015, 0.734, 7.177], [0.844, 2.901, 6.865], [2.848, 3.943, 13.391], [9.223, 9.119, 6.01], [2.683, 10.059, 7.792], [0.941, 3.118, 8.478], [0.152, 9.603, 9.575], [7.654, 8.88, 9.531], [2.395, 0.167, 6.306], [2.901, 7.691, 12.31], [2.722, 4.411, 14.916], [8.362, 2.306, 6.998], [5.14, 2.164, 18.69], [4.749, 7.971, 5.589], [0.517, 7.113, 6.127], [4.431, 6.442, 5.974], [7.023, 7.493, 10.079], [0.293, 8.938, 8.126], [10.418, 3.023, 10.892], [5.069, 9.499, 6.047], [1.41, 2.431, 16.169], [9.51, 9.184, 14.439], [6.337, 8.997, 20.348], [3.728, 9.054, 22.712], [4.846, 7.306, 23.001], [6.211, 0.303, 24.474], [2.169, 6.97, 19.933], [3.727, 5.56, 22.713], [4.844, 0.305, 22.999], [7.448, 7.241, 20.011], [0.219, 8.894, 18.745], [7.509, 9.049, 24.102], [3.728, 2.057, 22.711], [5.069, 7.471, 20.82], [8.979, 5.552, 22.713], [6.255, 2.049, 22.515], [8.654, 0.299, 24.524], [10.165, 5.734, 18.736], [3.104, 8.937, 14.391], [2.261, 9.053, 24.106], [0.837, 5.465, 20.407], [3.404, 3.807, 24.525], [8.742, 9.968, 12.837], [4.792, 5.481, 18.759], [8.653, 3.798, 24.523], [4.843, 3.808, 22.999], [8.658, 7.301, 24.53], [7.506, 2.048, 24.1], [1.111, 2.042, 20.365], [8.114, 4.286, 15.278], [2.587, 1.921, 18.796], [2.258, 2.055, 24.101], [3.912, 0.412, 19.433], [0.962, 3.806, 24.475], [8.98, 9.049, 22.712], [1.436, 8.876, 20.301], [8.497, 6.99, 17.164], [10.098, 7.301, 23.004], [10.094, 3.8, 23.0], [1.009, 9.044, 22.522], [7.509, 5.55, 24.102], [7.338, 4.466, 19.389], [7.148, 2.596, 18.854], [3.41, 7.308, 24.532], [9.261, 5.181, 16.968], [7.707, 9.198, 15.36], [9.48, 7.173, 14.207], [5.12, 0.115, 20.948], [6.257, 9.047, 22.518], [6.216, 7.301, 24.475], [3.816, 3.734, 19.108], [4.924, 3.972, 20.844], [6.212, 3.804, 24.473], [2.258, 5.556, 24.105], [8.309, 9.562, 19.435], [1.005, 2.049, 22.517], [2.3, 0.31, 20.732], [9.176, 7.615, 19.015], [6.256, 5.551, 22.517], [10.271, 7.319, 20.856], [1.006, 5.549, 22.519], [10.323, 3.679, 20.873], [10.461, 10.461, 15.661], [3.404, 0.307, 24.524], [8.978, 2.048, 22.709], [4.22, 3.034, 13.256], [0.967, 7.3, 24.48], [0.963, 0.305, 24.475], [0.453, 4.859, 16.096], [6.06, 5.638, 20.334], [8.721, 3.31, 17.563], [10.094, 0.3, 23.0], [6.524, 7.226, 15.181], [8.033, 1.46, 20.118], [3.409, 10.494, 12.95], [10.325, 1.261, 18.774], [5.818, 10.258, 16.391], [9.33, 2.275, 13.141], [0.196, 7.046, 11.876], [2.21, 3.911, 20.294], [7.44, 1.204, 17.26], [6.456, 1.554, 12.366], [3.057, 5.148, 12.313], [1.465, 0.529, 16.952], [3.404, 7.137, 17.773], [1.475, 3.144, 13.046], [4.063, 1.106, 11.515], [8.157, 0.935, 11.559], [6.241, 3.755, 13.77], [5.489, 9.721, 18.643], [10.253, 0.217, 20.921], [8.502, 2.243, 15.754], [3.209, 10.426, 15.83], [5.096, 8.488, 14.335], [6.439, 2.212, 15.131]]}, "structure_after_r2SCAN": {"cell_angstrom": [10.5, 10.5, 30.0], "elements": "Si O O Si O O Si O O O O O O O O O O O Si Si O Si O O O O Si Si O O Si O O Si Si O Si O Si Si O O O O Si Si O O O O O O O Si Si O O O Si Si Si O O Si O O O Si O O O Si O Hf Hf O Hf O O O Hf O O Hf O O O O O O Hf Hf Hf O O O O Hf O Hf Hf O O Hf Hf O O Hf O Hf Hf O Hf O Hf O Hf O O O O O Hf O O Hf O O O Hf O O O O O O O O O O O Hf O Hf Po O O O La O O O O O O Po La O Po Po Po O O Po O O O", "tags": "11011001011100100110111101100100010001010000011110010010001101101000101011122212211221222112121122221112122112222112111122112212112121122122111211111111111111111111111", "positions_angstrom": [[9.458, 6.316, 12.793], [3.375, 6.614, 10.041], [6.627, 9.704, 5.611], [8.959, 0.283, 19.465], [2.393, 7.657, 15.65], [6.718, 4.893, 7.805], [4.509, 2.993, 8.518], [5.899, 2.89, 9.363], [7.6, 8.615, 7.903], [5.429, 7.711, 16.726], [9.822, 4.764, 12.77], [9.147, 9.054, 10.04], [5.556, 5.339, 5.468], [1.045, 4.351, 6.129], [4.049, 9.959, 10.145], [8.348, 3.036, 8.468], [1.243, 9.675, 5.742], [7.24, 4.845, 10.37], [1.201, 8.194, 12.018], [0.204, 8.68, 6.519], [5.298, 5.235, 14.765], [1.592, 3.958, 16.103], [0.925, 8.966, 13.414], [1.169, 9.096, 10.675], [4.457, 6.346, 7.588], [2.362, 4.468, 17.424], [3.648, 6.397, 11.619], [7.862, 9.688, 6.688], [9.864, 2.401, 6.432], [2.178, 1.872, 10.66], [4.021, 10.445, 8.628], [7.293, 3.114, 6.02], [2.915, 6.08, 5.495], [0.838, 2.17, 9.847], [3.371, 5.82, 8.65], [4.822, 3.277, 6.939], [7.117, 3.914, 9.049], [6.894, 10.167, 10.136], [1.555, 5.878, 6.384], [6.817, 6.271, 11.082], [3.652, 4.265, 9.068], [3.831, 10.454, 5.508], [1.917, 5.953, 7.966], [3.85, 1.557, 8.717], [6.113, 4.17, 6.466], [10.302, 3.256, 12.446], [7.889, 6.434, 12.275], [5.299, 6.256, 11.744], [2.544, 9.256, 18.587], [1.891, 1.73, 6.36], [5.171, 9.845, 7.646], [0.112, 0.726, 9.462], [8.015, 0.734, 7.177], [0.844, 2.901, 6.865], [2.73, 3.862, 13.324], [9.223, 9.119, 6.01], [2.683, 10.059, 7.792], [0.941, 3.118, 8.478], [0.1, 9.595, 9.568], [7.603, 8.86, 9.522], [2.395, 0.167, 6.306], [2.778, 7.65, 12.289], [2.598, 4.276, 14.865], [8.362, 2.306, 6.998], [4.913, 2.028, 18.461], [4.749, 7.971, 5.589], [0.517, 7.113, 6.127], [4.431, 6.442, 5.974], [6.944, 7.483, 10.062], [0.293, 8.938, 8.126], [10.312, 2.987, 10.824], [5.069, 9.499, 6.047], [1.103, 2.374, 16.104], [9.35, 9.142, 14.367], [6.07, 8.859, 20.19], [3.457, 8.919, 22.521], [4.574, 7.17, 22.81], [5.94, 0.167, 24.282], [1.907, 6.88, 19.773], [3.456, 5.424, 22.522], [4.572, 0.169, 22.807], [7.196, 7.117, 19.839], [-0.074, 8.822, 18.575], [7.238, 8.913, 23.911], [3.457, 1.921, 22.52], [4.801, 7.334, 20.596], [8.708, 5.416, 22.522], [5.984, 1.913, 22.324], [8.382, 0.163, 24.332], [9.931, 5.636, 18.523], [2.923, 8.965, 14.376], [1.989, 8.917, 23.914], [0.595, 5.351, 20.222], [3.133, 3.671, 24.334], [8.623, 9.923, 12.732], [4.611, 5.313, 18.547], [8.382, 3.662, 24.331], [4.572, 3.672, 22.808], [8.387, 7.165, 24.338], [7.234, 1.912, 23.908], [0.855, 1.962, 20.217], [7.948, 4.211, 15.052], [2.322, 1.79, 18.584], [1.987, 1.919, 23.91], [3.66, 0.297, 19.28], [0.691, 3.67, 24.284], [8.709, 8.913, 22.521], [1.147, 8.786, 20.143], [8.241, 6.916, 16.97], [9.826, 7.165, 22.813], [9.822, 3.664, 22.808], [0.738, 8.908, 22.33], [7.237, 5.414, 23.911], [7.16, 4.333, 19.316], [6.918, 2.51, 18.708], [3.138, 7.172, 24.34], [9.061, 5.144, 16.757], [7.515, 9.149, 15.21], [9.39, 7.111, 14.194], [4.878, -0.009, 20.762], [5.985, 8.911, 22.326], [5.945, 7.165, 24.284], [3.585, 3.614, 18.92], [4.666, 3.831, 20.636], [5.941, 3.668, 24.282], [1.986, 5.42, 23.914], [8.023, 9.445, 19.247], [0.734, 1.913, 22.326], [2.052, 0.217, 20.567], [8.913, 7.507, 18.853], [5.985, 5.415, 22.326], [10.003, 7.192, 20.653], [0.735, 5.413, 22.328], [10.073, 3.558, 20.655], [10.177, 10.452, 15.588], [3.133, 0.171, 24.332], [8.706, 1.912, 22.518], [4.081, 2.953, 13.149], [0.695, 7.164, 24.289], [0.691, 0.169, 24.283], [0.237, 4.803, 15.853], [5.83, 5.506, 20.172], [8.445, 3.295, 17.388], [9.823, 0.164, 22.808], [6.352, 7.27, 15.073], [7.834, 1.357, 19.919], [3.233, 10.492, 12.897], [10.085, 1.141, 18.547], [5.577, 10.257, 16.304], [9.193, 2.239, 13.046], [0.082, 7.028, 11.834], [1.97, 3.783, 20.113], [7.33, 1.077, 17.147], [6.342, 1.418, 12.333], [2.956, 5.109, 12.284], [1.216, 0.476, 16.93], [3.24, 7.075, 17.7], [1.334, 3.104, 12.969], [3.984, 1.092, 11.525], [8.037, 0.899, 11.502], [6.159, 3.753, 13.782], [5.183, 9.581, 18.477], [10.002, 0.075, 20.704], [8.354, 2.139, 15.675], [3.046, 10.432, 15.796], [4.907, 8.53, 14.267], [6.286, 2.194, 15.1]]}, "run_times": ["melt and quench of 2 cells with the learned potential PET-MAD, 64 runs (167 atoms): 2,121 to 5,614 s each on 4 vCPUs (AMD EPYC, Intel Xeon).", "r²SCAN relaxation, 128 runs (167 atoms): 525 to 2,650 s each on 16 vCPUs (AMD EPYC, Intel Xeon).", "HSE06 single point, 4 runs (167 atoms): 605 to 1,013 s each on 16 vCPUs (AMD EPYC)."]}